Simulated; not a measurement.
{"formula": "PuRuB4", "space_group": "Pbam", "property": "Mössbauer parameters", "of": {"nucleus": "99Ru"}, "method": {"name": "r²SCAN", "program": "dft", "known_error": "In our tests its isomer shifts missed 11 measured ones by 0.06 mm/s on average, of a range of 1.9."}, "notes": ["The parameters are for atoms at rest. Velocities are for the γ ray of 89.4 keV. The coupling is eQVzz, for the excited level's tabulated quadrupole moment Q of +231 mb (Stone, IAEA, INDC(NDS)-0833, 2021).", "The hyperfine field rests on the calculated magnetic order, leaves out its orbital and dipolar parts, which can be as large, and isn't given as a value. In our tests on two oxides, with parallel spins, it was 0.9 and 2.9 times the measured one.", "The isomer shift is against Ru metal, from the density at the nucleus by a straight line that is fitted to the measured shifts of 11 sites. Four of those are complex ions, which we calculated in salts of our own choice. We haven't compared this nucleus's calculated couplings with measured ones.", "Spin–orbit coupling is left out, which can move the gradients at and beside Pu. In our tests it moved some heavy elements' by next to nothing, and Bi's in Bi₂Se₃ by over half.", "The gradients are those of the magnetic state, whose order, uneven filling of the orbitals or slight distortion can give a site a gradient or an asymmetry that the structure's symmetry forbids.", "Where the asymmetry is near 1, the signs and Vzz's axis say little.", "The remaining notes are on the crystal's structure and ground state.", "A partly filled 5f shell has several states in r²SCAN, and a calculation can end in one that is up to 0.1 eV per atom above the lowest, with another gap and another ranking of the magnetic orders. In our tests, r²SCAN's volumes for metals with moments on plutonium ran from 6% too small to 10% too large.", "The ground state's moments on plutonium are the spins alone, without the orbital moments that spin–orbit coupling brings. The real moments on plutonium, and their order, may be quite different, and in many such metals they vanish.", "DFT can miss strong correlation in the 5f bands of plutonium, so the real states at the Fermi level may be quite different.", "r²SCAN can give a metal moments that are too large, or that the real one lacks, and can choose the wrong order."], "structure": {"cell": {"a": 5.989, "b": 11.602, "c": 3.542}, "sites": [["Pu", "4g", 0.1273, 0.1498, 0], ["Ru", "4g", 0.1358, 0.4078, 0], ["B", "4h", 0.0257, 0.6913, 0.5], ["B", "4h", 0.113, 0.5466, 0.5], ["B", "4h", 0.1367, 0.9687, 0.5], ["B", "4h", 0.2129, 0.8144, 0.5]], "relaxed_in": "r²SCAN", "starting_structure": "a calculated one from the Materials Project"}, "values": {"sites": {"Ru": {"isomer_shift_mm_per_s": -0.2, "quadrupole_coupling_mm_per_s": 0.26, "Vzz_1e21_V_per_m2": 3.42, "asymmetry": 0.81, "Vzz_axis": "along c", "contact_hyperfine_field_T": null}}}, "ground_state": {"method": "r²SCAN", "program": "dft", "energy_above_hull_meV_per_atom": 5, "magnetic_order": "antiferromagnetic"}, "notes_on_the_results": {"notes": ["At Ru the calculation gives a contact hyperfine field of size 0.5 T.", "By Löwdin's projections, Ru's d orbitals hold 7.01 electrons, and dxy + dx²−y² − (dxz + dyz)/2 − dz² is +0.17, with z along the axis of Vzz. These counts move charge from anions to cations, so they compare only between sites with like neighbours, and to about 0.03 electron. A positive imbalance makes Vzz more positive, but uneven p orbitals, which aren't counted, often outweigh it.", "The remaining notes are on the crystal's structure and ground state.", "The crystal lies 5 meV per atom above another structure of this formula, one from the Materials Project in space group Cmmm."]}, "run_times": {"this_property": ["r²SCAN single point with electric field gradients, 2 runs (48 atoms, spin-polarised): 74 s (108 k-points) and 1.9 min (216 k-points) on 16 vCPUs (AMD EPYC).", "r²SCAN single point (48 atoms, 180 k-points, spin-polarised): 2.0 min on 16 vCPUs (AMD EPYC).", "Together these used 82 vCPU-minutes."]}}